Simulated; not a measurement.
{"formula": "Tl3AsSe3", "space_group": "R3m", "property": "the elastic constants, and the bulk, shear and Young's moduli", "method": {"name": "small strains, starting from the crystal as relaxed in RPBE", "program": "our DFT code", "run_in": "RPBE", "as_run": ["Our DFT code strained the relaxed crystal, in RPBE."], "by_quantity": ["bulk modulus: RPBE, Hill's mean"], "in_general": "The cell is strained slightly along each independent direction, its atoms are relaxed, and the elastic constants are read from the stresses, in the ground state's own method and magnetic order. The moduli are Hill's means for a dense polycrystal at 0 K. They say how a perfect crystal gives at first, and nothing of when it yields or breaks. Our DFT code, VASP or ABINIT gives the forces and stresses, and our own scripts fit the constants to them. Outside our DFT code they also relax the atoms, and they correct VASP's stress for its cutoff."}, "notes": ["Our DFT code strained the relaxed crystal, in RPBE."], "caution": "Some of these results are doubtful; see the notes after them.", "structure": {"cell": {"a": 10.716, "c": 8.684}, "sites": [["Tl", "9b", 0.1378, 0.8622, 0], ["As", "3a", 0, 0, 0.4803], ["Se", "9b", 0.1206, 0.8794, 0.3671]], "relaxed_in": "RPBE", "starting_structure": "a calculated one from the Materials Project"}, "values": {"bulk_modulus_in_GPa": 2, "shear_modulus_in_GPa": 1, "Young's_modulus_in_GPa": 2}, "notes_on_the_results": {"notes": ["Elastic constants in GPa (atoms relaxed under strains of about 1%, x along a and y in the plane of a and b): C₁₁ = 5.2, C₁₂ = 1.6, C₁₃ = 1.2, C₃₃ = 1.7, C₄₄ = 0.6, C₁₄ = −0.6.", "A polycrystal, by Hill's mean: bulk modulus 1.9 GPa, shear modulus 0.8 GPa, Young's modulus 2.2 GPa, Poisson's ratio 0.31. The crystal is so anisotropic that the mean is only a rough guide, since Reuss's and Voigt's bounds put the bulk modulus between 1.6 and 2.2 GPa and the shear modulus between 0.5 and 1.1 GPa."]}, "run_times": {"this_calculation": ["Our DFT code, RPBE relaxation in a fixed cell for the elastic constants, 5 runs (7 atoms, 80 k-points): from 5 s (1 step) to 68 s (7 steps) on 4 vCPUs (Intel Xeon), summing to 4.1 min."]}}